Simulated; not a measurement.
{"material": "amorphous SiO₂/largely crystalline HfO₂ with an oxide layer of 50% Nd and 50% Sc, at 3.6×10¹⁴ cations/cm²", "family": "thinner and thicker dipole layers between amorphous silica and largely crystalline hafnia", "design": {"dopant": "Sc", "codopant": "Nd", "share": 50, "cations": 4}, "added_cations_1e14_per_cm2": {"Nd": 1.81, "Sc": 1.81}, "method": "Learned potentials made this structure. NEP89 quenched the two films, and PET-MAD relaxed them, and then, with every mass set to 25 u, melted the middle of the stack at 5000 K, held it at 3200 K for 4.5 ps, cooled it to 1400 K in 9 ps and then to 100 K, and relaxed it. r²SCAN in our DFT code at 500 eV (PAW, Γ point, dipole correction) then relaxed it for up to 12 steps, towards 0.12 eV/Å. Atoms tagged 0 stayed where the potentials put them, and those tagged 2 moved as one body. The undoped stacks' and crystalline oxides' values were calculated beforehand in our DFT code, with the same PAW files. A threshold shift is the vacuum step of a blank, which is the same stack with a layer of HfO₂, less this stack's. The learned potential is poor for open 4f shells, so it melted La in place of Nd, and only the DFT relaxation tells the two apart. There Nd is trivalent, with its 4f electrons held in the core, so their levels are left out of the gap. The blank's layer has as many cations as this one. What HSE06 adds to the blank is taken from a blank with eight. No cell was tested for whether bonds still join the silica to the hafnia.", "check_against_measurements": "At this dose the method failed its check. With La, Al and Y, mean shifts from the blank were 0.165 V off, where predicting no shift gives 0.166, though the three came out in the measured order. From the stack with no layer, which wasn't the check's zero, they were 0.05 V off. The measured values were interpolated or scaled from other doses, and the other elements and quantities are unchecked at this one. No measured shift was compared for Nd. Measured with Sc alone, in other stacks: −0.05 V for a whole film of its oxide, with fixed charge taken out (Adachi et al., ECS Transactions 11(4), 157, 2007).", "limits": "There is no silicon channel, gate metal or fixed charge, and the layer was put at the interface by hand. The potentials have no explicit long-range electrostatics. PET-MAD's energies favour large dipoles more than r²SCAN's do, so it probably exaggerates differences between layers. The slab's free faces can set its gap. The melt's height is fixed by an assumed volume for each oxide, which the added thickness mostly repeats.", "note": "This is one small glass. Its step scatters from glass to glass by 0.6 to 1.2 V, depending on the layer, so only the mean of many is a prediction. A state's shares are as our DFT code divides it among the atoms, and another division would give other shares.", "caution": "Some of these results are doubtful; see the notes after them.", "zero_of_the_shifts": "The blank only adds HfO₂ to HfO₂, which should shift nothing, yet its vacuum step lies 0.21 ± 0.05 V from that of the stack with no layer, for an unknown cause. So the zero of these shifts is unsure by about that much, and those from the blank were mostly more negative than the measured ones.", "threshold_shift_of_all_cells_V": {"mean": -0.239, "standard_error": 0.07, "cells": 127, "mean_from_the_stack_with_no_layer": -0.028}, "r2SCAN": {"vacuum_step_hafnia_less_silica_eV": -1.688, "slab_gap_eV": 3.895, "highest_filled_state_shares": {"O": 0.94, "Si": 0.01, "Hf": 0.04, "Nd": 0.0, "Sc": 0.0}, "lowest_empty_state_shares": {"O": 0.44, "Si": 0.0, "Hf": 0.35, "Nd": 0.17, "Sc": 0.04}, "threshold_shift_V": -0.232, "largest_force_left_eV_per_angstrom": 0.099, "dopants": {"Nd": {"effective_coordination_number": 3.98, "oxygen_bond_angstrom": 2.344, "share_of_its_oxygens_on_Si": 0.5, "share_of_its_oxygens_on_Hf": 0.6}, "Sc": {"effective_coordination_number": 4.32, "oxygen_bond_angstrom": 2.066, "share_of_its_oxygens_on_Si": 0.67, "share_of_its_oxygens_on_Hf": 0.44}}, "Si_O_Si_bridges": 40, "oxygens_on_one_Si": 16, "O_O_bonds": 0}, "structure_from_the_learned_potentials": {"cell_angstrom": [10.5, 10.5, 28.0], "elements": "O O O O O O O O Si O Si O O O Si O Si O O Si O Si O O Si Si Si O O O Si O O O Si O Si O O O Si O O O O O O O O Si Si Si Si O Si O O O O Si O O Si O Si O Si O O O Si Si Hf O O Hf Hf O O O O Hf O O O O O Hf O Hf O O O O Hf O O Hf O Hf O Hf O O O O O O Hf O O O O Hf Hf Hf O Hf O O Hf O O O Hf O Hf O O O Hf Hf O O Hf O Hf O O O Hf O Hf O O Nd Nd O Sc O Sc O O O", "tags": "0010101011011011001010000001111001010101011010001010001011110011101010112121222212122121111211212112121222112222121121221121221221221121111212111111111111", "positions_angstrom": [[5.346, 7.885, 5.611], [6.791, 5.822, 6.011], [7.63, 1.786, 16.245], [0.037, 2.566, 6.827], [8.325, 8.328, 11.774], [3.437, 4.273, 8.246], [10.033, 5.566, 15.199], [1.665, 0.792, 5.858], [4.312, 1.21, 13.856], [6.588, 8.187, 9.809], [1.586, 2.216, 6.621], [7.146, 4.965, 9.878], [9.698, 1.558, 9.756], [2.336, 8.826, 7.357], [8.511, 0.5, 9.401], [1.605, 2.976, 10.061], [7.77, 0.373, 6.459], [4.191, 5.452, 5.987], [8.16, 4.7, 12.234], [1.474, 7.513, 7.833], [6.216, 3.08, 11.409], [8.383, 5.905, 6.281], [7.542, 0.557, 8.055], [5.347, 9.317, 7.807], [9.937, 8.491, 6.071], [5.214, 8.133, 8.922], [2.143, 9.734, 5.996], [10.416, 5.831, 12.534], [5.933, 1.472, 14.326], [4.089, 8.217, 10.072], [0.411, 2.105, 10.803], [5.153, 6.782, 8.006], [8.458, 3.424, 8.146], [3.74, 3.582, 12.154], [2.932, 2.97, 9.06], [4.538, 1.149, 12.212], [5.375, 6.476, 6.409], [8.858, 9.625, 14.077], [8.534, 5.994, 7.906], [2.369, 8.805, 11.733], [9.028, 3.075, 6.648], [6.922, 6.324, 16.734], [9.735, 4.986, 10.069], [8.937, 9.77, 6.16], [1.044, 7.608, 14.27], [9.098, 7.178, 5.534], [3.725, 9.862, 5.555], [1.899, 6.135, 7.054], [7.428, 0.151, 10.626], [8.52, 4.809, 9.016], [7.811, 9.037, 10.423], [2.922, 4.879, 6.815], [5.168, 9.394, 6.178], [10.449, 7.977, 7.525], [6.486, 2.616, 15.383], [0.84, 8.941, 5.292], [9.053, 9.418, 9.423], [10.263, 3.189, 11.851], [0.866, 0.858, 11.706], [9.682, 4.678, 11.673], [6.382, 10.398, 5.745], [2.355, 1.893, 8.007], [2.648, 7.605, 10.667], [4.199, 2.363, 9.848], [6.742, 4.626, 11.425], [8.192, 1.866, 5.951], [4.685, 2.557, 11.377], [2.261, 3.598, 6.023], [1.642, 7.403, 9.425], [8.988, 4.465, 5.796], [0.607, 6.072, 13.976], [7.884, 8.543, 13.325], [3.998, 2.34, 22.283], [3.44, 2.301, 14.618], [2.709, 4.093, 22.653], [8.046, 2.464, 18.296], [1.332, 4.092, 21.183], [0.21, 9.342, 20.887], [7.99, 5.835, 20.693], [7.985, 9.337, 20.692], [3.798, 4.386, 17.952], [3.995, 9.34, 22.284], [6.696, 1.039, 18.867], [5.463, 5.841, 20.885], [5.149, 7.59, 22.704], [1.226, 3.371, 16.592], [2.736, 9.34, 20.701], [7.917, 5.586, 15.231], [2.856, 6.19, 11.359], [3.019, 7.244, 15.425], [8.717, 4.294, 17.215], [7.954, 7.589, 22.645], [9.865, 1.825, 18.234], [4.811, 7.838, 15.923], [1.332, 7.593, 21.185], [2.263, 8.81, 16.554], [2.704, 0.59, 22.655], [2.584, 9.174, 18.457], [9.543, 6.602, 18.116], [4.0, 5.84, 22.281], [1.396, 0.304, 19.016], [6.584, 4.092, 21.178], [5.327, 2.878, 16.483], [10.395, 7.593, 22.708], [5.151, 4.091, 22.706], [2.706, 7.593, 22.657], [6.397, 9.217, 13.491], [1.127, 4.277, 18.996], [9.243, 9.34, 22.276], [2.74, 5.844, 20.7], [0.213, 2.343, 20.887], [5.459, 9.343, 20.888], [6.91, 4.033, 19.058], [9.245, 2.342, 22.277], [3.323, 3.738, 16.08], [3.806, 5.39, 12.936], [5.146, 0.592, 22.708], [1.353, 2.28, 18.357], [7.953, 0.593, 22.641], [10.393, 0.591, 22.705], [4.993, 1.152, 17.712], [4.088, 7.462, 18.45], [7.956, 4.094, 22.654], [1.441, 7.614, 19.1], [6.576, 0.592, 21.176], [7.987, 2.349, 20.693], [5.715, 8.505, 17.446], [0.216, 5.843, 20.892], [10.398, 4.09, 22.707], [4.162, 5.242, 15.088], [1.33, 0.592, 21.183], [9.245, 5.839, 22.279], [3.593, 10.244, 13.99], [5.556, 10.38, 16.349], [6.579, 7.592, 21.175], [3.104, 1.788, 17.503], [7.718, 5.791, 18.487], [1.957, 5.223, 14.107], [7.75, 9.191, 16.923], [2.738, 2.338, 20.701], [2.92, 5.93, 18.656], [5.46, 2.343, 20.888], [0.172, 5.048, 17.178], [6.95, 7.632, 19.027], [7.9, 7.096, 14.042], [1.021, 9.832, 13.275], [9.203, 8.897, 18.596], [7.038, 3.924, 14.677], [7.301, 10.344, 15.312], [3.824, 7.434, 13.547], [4.459, 9.009, 12.692], [1.942, 6.012, 16.82], [5.678, 5.588, 12.138], [4.461, 9.91, 18.506]]}, "structure_after_r2SCAN": {"cell_angstrom": [10.5, 10.5, 28.0], "elements": "O O O O O O O O Si O Si O O O Si O Si O O Si O Si O O Si Si Si O O O Si O O O Si O Si O O O Si O O O O O O O O Si Si Si Si O Si O O O O Si O O Si O Si O Si O O O Si Si Hf O O Hf Hf O O O O Hf O O O O O Hf O Hf O O O O Hf O O Hf O Hf O Hf O O O O O O Hf O O O O Hf Hf Hf O Hf O O Hf O O O Hf O Hf O O O Hf Hf O O Hf O Hf O O O Hf O Hf O O Nd Nd O Sc O Sc O O O", "tags": "0010101011011011001010000001111001010101011010001010001011110011101010112121222212122121111211212112121222112222121121221121221221221121111212111111111111", "positions_angstrom": [[5.346, 7.885, 5.611], [6.791, 5.822, 6.011], [7.721, 1.568, 16.107], [0.037, 2.566, 6.827], [8.408, 8.182, 11.649], [3.437, 4.273, 8.246], [10.112, 5.409, 15.106], [1.665, 0.792, 5.858], [4.381, 1.043, 13.73], [6.587, 8.182, 9.8], [1.586, 2.216, 6.621], [7.16, 4.944, 9.886], [9.736, 1.512, 9.74], [2.336, 8.826, 7.357], [8.541, 0.468, 9.381], [1.634, 2.944, 10.084], [7.77, 0.373, 6.459], [4.191, 5.452, 5.987], [8.206, 4.607, 12.23], [1.474, 7.513, 7.833], [6.271, 2.987, 11.36], [8.383, 5.905, 6.281], [7.542, 0.557, 8.055], [5.347, 9.317, 7.807], [9.937, 8.491, 6.071], [5.214, 8.133, 8.922], [2.143, 9.734, 5.996], [10.454, 5.787, 12.465], [5.996, 1.259, 14.214], [4.104, 8.168, 10.093], [0.45, 2.036, 10.805], [5.153, 6.782, 8.006], [8.458, 3.424, 8.146], [3.791, 3.444, 12.096], [2.932, 2.97, 9.06], [4.611, 1.017, 12.09], [5.375, 6.476, 6.409], [8.974, 9.452, 13.947], [8.534, 5.994, 7.906], [2.364, 8.663, 11.73], [9.028, 3.075, 6.648], [7.059, 6.096, 16.594], [9.753, 4.947, 10.045], [8.937, 9.77, 6.16], [1.081, 7.52, 14.241], [9.098, 7.178, 5.534], [3.725, 9.862, 5.555], [1.899, 6.135, 7.054], [7.504, 0.09, 10.634], [8.52, 4.809, 9.016], [7.863, 8.983, 10.365], [2.922, 4.879, 6.815], [5.168, 9.394, 6.178], [10.449, 7.977, 7.525], [6.565, 2.398, 15.263], [0.84, 8.941, 5.292], [9.067, 9.383, 9.333], [10.292, 3.129, 11.837], [0.906, 0.792, 11.699], [9.72, 4.613, 11.637], [6.382, 10.398, 5.745], [2.355, 1.893, 8.007], [2.66, 7.504, 10.642], [4.235, 2.325, 9.77], [6.786, 4.534, 11.417], [8.192, 1.866, 5.951], [4.744, 2.448, 11.294], [2.261, 3.598, 6.023], [1.637, 7.367, 9.416], [8.988, 4.465, 5.796], [0.653, 6.001, 13.902], [7.983, 8.377, 13.202], [4.104, 2.071, 22.154], [3.524, 2.134, 14.502], [2.815, 3.824, 22.524], [8.145, 2.201, 18.16], [1.438, 3.823, 21.054], [0.316, 9.074, 20.757], [8.096, 5.566, 20.563], [8.09, 9.068, 20.562], [3.905, 4.152, 17.856], [4.1, 9.071, 22.154], [6.793, 0.779, 18.733], [5.569, 5.572, 20.756], [5.254, 7.321, 22.575], [1.32, 3.129, 16.468], [2.842, 9.072, 20.571], [8.006, 5.386, 15.055], [2.916, 6.069, 11.267], [3.098, 7.058, 15.334], [8.827, 4.039, 17.094], [8.06, 7.32, 22.515], [9.965, 1.576, 18.091], [4.92, 7.579, 15.831], [1.437, 7.324, 21.056], [2.388, 8.626, 16.448], [2.809, 0.322, 22.525], [2.685, 8.944, 18.352], [9.647, 6.328, 18.038], [4.106, 5.571, 22.152], [1.495, 0.058, 18.903], [6.689, 3.823, 21.049], [5.42, 2.642, 16.378], [10.501, 7.324, 22.579], [5.256, 3.822, 22.576], [2.812, 7.324, 22.527], [6.49, 9.037, 13.376], [1.22, 4.021, 18.874], [9.349, 9.071, 22.146], [2.846, 5.575, 20.57], [0.318, 2.074, 20.758], [5.565, 9.074, 20.759], [7.018, 3.763, 18.934], [9.351, 2.073, 22.147], [3.422, 3.527, 15.993], [3.848, 5.252, 12.851], [5.252, 0.323, 22.578], [1.447, 2.03, 18.23], [8.059, 0.324, 22.511], [10.499, 0.322, 22.575], [5.08, 0.905, 17.59], [4.198, 7.23, 18.352], [8.062, 3.825, 22.524], [1.547, 7.364, 18.97], [6.682, 0.323, 21.046], [8.093, 2.08, 20.563], [5.821, 8.274, 17.327], [0.321, 5.574, 20.762], [10.503, 3.821, 22.577], [4.216, 5.026, 14.968], [1.436, 0.323, 21.054], [9.35, 5.57, 22.149], [3.643, 10.089, 13.862], [5.661, 10.135, 16.235], [6.685, 7.323, 21.045], [3.194, 1.542, 17.38], [7.817, 5.517, 18.342], [2.012, 5.169, 13.997], [7.86, 8.97, 16.796], [2.844, 2.069, 20.572], [3.026, 5.706, 18.538], [5.566, 2.074, 20.758], [0.272, 4.797, 17.052], [7.065, 7.368, 18.898], [8.001, 6.943, 13.933], [1.121, 9.712, 13.246], [9.253, 8.565, 18.496], [7.095, 3.714, 14.564], [7.401, 10.139, 15.203], [3.888, 7.3, 13.469], [4.535, 8.841, 12.574], [2.04, 5.772, 16.708], [5.732, 5.492, 12.136], [4.56, 9.675, 18.395]]}, "notes_on_the_results": {"known_limit": "Where our DFT code holds a lanthanide's 4f shell in the core, it uses pslibrary's PAW files with an added f projector. That projector was set by agreement with VASP, so a repeat in VASP isn't wholly independent. "}, "run_times": ["melt and quench of 2 cells with the learned potential PET-MAD, 64 runs (154 atoms): 2,997 to 4,966 s each on 4 vCPUs (AMD EPYC, Intel Xeon).", "r²SCAN relaxation in our DFT code, 128 runs (154 atoms): 98 to 805 s each on 16 vCPUs (AMD EPYC, Intel Xeon).", "HSE06 single point in our DFT code, 4 runs (154 atoms): 372 to 585 s each on 16 vCPUs (AMD EPYC)."]}